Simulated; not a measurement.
{"formula": "BaH2", "space_group": "P6_3/mmc", "property": "refractive index and optical absorption", "method": {"name": "r²SCAN by independent particles, moved to HSE06's gap, without excitons, local fields, phonons or spin–orbit coupling", "program": "dft", "known_error": "In our tests on 54 crystals with direct gaps over 1.2 eV, it missed the refractive index measured below the gap by 3% on average, while Abbe numbers were about a quarter too high, and absorption near the edge was often only half the measured."}, "notes": ["The onsets share the error of HSE06's gap. In our tests on 150 semiconductors to which it gave 1 to 4 eV, HSE06 missed the measured gap by 0.3 eV on average, and was up to about 1 eV too narrow in ionic ones.", "Coordinates of k are in the reciprocal axes of the conventional cell.", "The remaining notes are on the crystal's structure and ground state.", "The gap in r²SCAN is typically 20 to 30% too narrow, by our tests."], "values": {"refractive_index_at_long_wavelengths": 2.07, "electronic_permittivity": 4.29, "refractive_index_at_589_nm": 2.17, "refractive_index_at_589_nm_by_polarisation": {"across c": 2.2, "along c": 2.1}, "birefringence_at_long_wavelengths": 0.079, "birefringence_at_589_nm": 0.099, "abbe_number": 14, "onset_of_direct_absorption_at_1_per_μm_eV": 3.73, "onset_above_band_gap_eV": 1.06, "onset_of_direct_absorption_at_10_per_μm_eV": 3.9, "direct_absorption_at_589_nm_per_μm": 0, "efficiency_of_an_ideal_solar_cell_0.5_μm_thick_by_direct_absorption_percent": 0.3}, "structure": {"cell": {"a": 4.439, "c": 5.995}, "sites": [["Ba", "2c", "1/3", "2/3", 0.25], ["H", "2a", 0, 0, 0], ["H", "2d", "1/3", "2/3", 0.75]], "relaxed_in": "r²SCAN", "starting_structure": "a calculated one from the Materials Cloud three-dimensional crystals database, as copied in the data set Massive Atomic Diversity"}, "ground_state": {"method": "r²SCAN", "program": "dft", "energy_above_hull_meV_per_atom": 20, "magnetic_order": "none"}, "notes_on_the_results": {"notes": ["Every transition is moved up by 0.44 eV, which makes the least direct gap 3.73 eV, as in HSE06. The band gap in HSE06 is 2.67 eV, and without phonons nothing is absorbed between the two.", "The transition across r²SCAN's least direct gap, at a point near k = (0, 0, 0.24), is allowed: its Kane energy 2|p|²/m is 8.47 eV, as a mean over polarisations (13 across c and 0.00 along c). That is summed over the 2 transitions within about 0.03 eV of the lowest.", "Some polarisation reaches 1 per μm at 3.73 eV, and at 4.14 eV all of them do, a spread of 0.41 eV. By axis, it is first reached at 3.73 eV across c and 4.14 eV along c.", "Up to 11 eV, the mean ε₂, smoothed by 0.1 eV, has peaks of 11 at 5.2 eV, 4.0 at 8.2 eV and 2.2 at 10.5 eV.", "Sunlight (AM1.5G) offers 4.3 mA/cm² above the band gap of 2.67 eV, of which a film 500 nm thick on a mirror, with no reflection at its front, absorbs 0.1 by direct transitions. With only the radiative loss of a perfect absorber with that gap, a film's efficiency would be 0.3%. With so indirect a gap a real film also absorbs with a phonon's help, as silicon does, and could be far more efficient.", "The remaining notes are on the crystal's structure and ground state.", "The crystal lies 20 meV per atom above another structure of this formula, a measured one (COD 8103886) in space group Pnma."]}, "run_times": {"this_property": ["HSE06 single point with band energies (6 atoms, 100 k-points, bands at 1 k-point): 8 s on 16 vCPUs (AMD EPYC).", "r²SCAN single point with independent-particle optics, 2 runs (6 atoms, 245 k-points): 5 s (1 k-point for the optics, 21 empty bands) and 52 s (32 empty bands, k·p interpolation between the k-points) on 4 vCPUs (AMD EPYC).", "Together these used 5.9 vCPU-minutes."]}}